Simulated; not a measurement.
{"formula": "HfTa4Nb", "space_group": "P-3m1", "property": "orbital make-up of the electronic states", "method": {"name": "r²SCAN, with Löwdin's projections of the states", "program": "our DFT code", "known_error": "In our tests on 61 crystals, our DFT code and VASP agreed within 0.05 eV on a centre and 1 point on a share nine times in ten, but another choice of orbitals often changes a share by 10 to 60% of itself, and typically moves a centre by 0.1 eV, or by 0.3 for an early metal's d and 0.7 for a metal's p."}, "notes": ["Our DFT code projects the states on free atoms' orbitals, made orthogonal by Löwdin's method, and our own script averages over energy, so counts and shares are approximate.", "A shell's centre is the mean energy of the middle 80% of its filled states, over all its element's atoms, and its marks are the means around their 10% and 90% points. Its count includes its share of the bonds, so a formally empty shell has one too.", "Energies are from the Fermi level, and states are counted down to −17 eV. A shell may have gaps between its marks, so its centre is a mean and needn't be a level. Weight in a distant band can pull a mark far out, and the centre too.", "Densities of states are of both spins, and are converged to about 5%, except beside narrow peaks and in dips. Those at the Fermi level are averaged over about 0.1 eV, so beside a steep edge they take in its tail.", "The rest of the states lies in shells that aren't named, such as most elements' outer s, or in no orbital, as between the atoms. Most metals' empty p shells aren't projected on, so their neighbours' counts and shares take in part of that weight.", "These states are calculated without spin–orbit coupling, which would split Hf 5d and Ta 5d."], "structure": {"cell": {"a": 4.72, "c": 5.783}, "sites": [["Hf", "1a", 0, 0, 0], ["Ta", "2d", "1/3", "2/3", 0.1703], ["Ta", "2d", "1/3", "2/3", 0.6694], ["Nb", "1b", 0, 0, 0.5]], "relaxed_in": "r²SCAN", "starting_structure": "a calculated one from the Alexandria database"}, "values": {"filled_shells": {"Hf 5d": {"electrons_per_atom": 3.1, "centre_eV": -1.75, "lower_mark_eV": -3.8, "upper_mark_eV": -0.3}, "Ta 5d": {"electrons_per_atom": 4.0, "centre_eV": -1.6, "lower_mark_eV": -3.5, "upper_mark_eV": -0.3}, "Nb 4d": {"electrons_per_atom": 4.3, "centre_eV": -1.65, "lower_mark_eV": -3.6, "upper_mark_eV": -0.3}}, "states_at_the_fermi_level_per_eV_per_atom": 1.38, "mean_states_per_eV_per_atom_in_ranges_from_the_fermi_level": {"−1.5 to 0 eV": 1.62, "−0.3 to 0 eV": 1.67, "0 to 0.3 eV": 1.23, "0 to 1.5 eV": 0.7}, "shares_at_the_fermi_level_percent": {"Ta 5d": 56, "Hf 5d": 14, "Nb 4d": 14, "the rest": 17}, "states_at_the_fermi_level_per_eV_per_atom_of_its_element": {"Hf 5d": 1.14, "Ta 5d": 1.15, "Nb 4d": 1.14}}, "ground_state": {"method": "r²SCAN", "program": "our DFT code", "energy_above_hull_meV_per_atom": 83, "magnetic_order": "none"}, "notes_on_the_results": {"notes": ["Within 1.5 eV of the Fermi level the density of states, per eV and atom and averaged over about 0.1 eV, is highest (2.25) at −1.35 eV. It stays above half of that from −1.53 to +0.23 eV, which reaches beyond those 1.5 eV. Within 1.5 eV of the Fermi level it is lowest (0.25) at +1.40 eV."]}, "run_times": {"this_property": ["Our DFT code, r²SCAN single point with density of states (6 atoms, 486 k-points, 3,072-point k-mesh for the density of states): 13 s on 16 vCPUs (AMD EPYC)."]}}